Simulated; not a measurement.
{"formula": "Pd3InBi2", "space_group": "Cmcm", "property": "optical response and colour of a metal", "method": {"name": "r²SCAN", "program": "dft", "known_error": "In our tests on 21 metals, its reflectance near 633 nm missed the measured one by 4 percentage points in the median, but by 19 to 28 in copper, TiN and AuAl₂, and in an earlier test by 38 in VN."}, "notes": ["The spectrum is that of independent particles, without local fields or spin–orbit coupling. The free electrons' damping isn't calculated, but taken as 0.1 eV. The transitions between bands are smeared by 0.1 eV, and their lifetimes, which would smooth peaks and dips, are left out.", "A reflectance is a flat surface's at normal incidence, and the colour is that of its mirror reflection in daylight. They and ε are means over polarisations. The film is free-standing and has that mean ε, and the sunlight is AM1.5G. The sphere is far smaller than the wavelength, and a value for a range is a mean over photon energy.", "The lowest plasmon is taken as the first energy at which ε₁ rises through zero with an ε₂ under 2, or under 5 if that zero is sharp. The strongest peak of energy loss can lie far higher. Over 8 eV ε₁ often grazes zero, so the plasmon can be many eV wide, and another zero could have counted. Its energy hasn't been tested against measurement."], "structure": {"cell": {"a": 12.686, "b": 7.251, "c": 5.666}, "sites": [["Pd", "4a", 0, 0, 0], ["Pd", "8e", 0.3394, 0, 0], ["In", "4c", 0, 0.3365, 0.25], ["Bi", "8g", 0.1656, 0.8336, 0.25]], "relaxed_in": "r²SCAN", "starting_structure": "a calculated one from the Alexandria database"}, "values": {"unscreened_plasma_energy_of_free_electrons_eV": 4.71, "least_unscreened_plasma_energy_over_polarisations_eV": 4.64, "polarisation_of_plasmon_and_onset": "none, as they are those of the mean ε", "lowest_plasmon_eV": 11.12, "interband_onset_eV": null, "reflectance_percent": {"450 nm": 58, "550 nm": 67, "633 nm": 71, "650 nm": 72}, "permittivity_at_633_nm": {"ε1": -15, "ε2": 14}, "interband_ε2": {"0.5 eV": 138, "0.75 eV": 73, "1 eV": 43, "1.25 eV": 32, "1.5 eV": 24, "2 eV": 13, "3 eV": 9.0, "5 eV": 5.5}, "plasmonic_quality_−ε1/ε2_at_633_nm": 1.0, "colour_CIELAB": {"L*": 85, "a*": 0, "b*": 8, "C*": 8}, "sunlight_absorbed_by_an_opaque_piece_percent": 28, "daylight_through_a_10_nm_film_percent": 30, "width_of_hyperbolic_range_eV": 0.0, "absorption_of_a_small_sphere_in_water_um2_per_um3": {"400 to 700 nm": 19, "700 to 1350 nm": 3.5}, "mean_interband_ε2_from_800_to_2500_nm": 55}, "ground_state": {"method": "r²SCAN", "program": "dft", "energy_above_hull_meV_per_atom": 36, "magnetic_order": "none"}, "notes_on_the_results": {"notes": ["The free electrons' plasma energy is 4.71 eV (4.8 along a, 4.6 along b and 4.6 along c). The mean ε₁ first rises through zero at 8.86 eV, but with an ε₂ of 2.2 that is too damped to count as a plasmon. With such a loss a zero counts only if its width is under a fifth of its energy, and this one's width is 7.13 eV. The lowest zero that is sharp, or has little loss, is the plasmon at 11.12 eV.", "The mean ε₂ of the transitions between bands is already over 1 at 0.3 eV, the lowest energy that is looked at, so no onset is given. A clear window, in which it stays under 1 just above the plasmon, is looked for only where the plasmon lies under 5 eV.", "At 633 nm, by axis, ε is −19 + 14i along a, −20 + 16i along b and −5.4 + 13i along c. Depending on the polarisation, it reflects 78% along a, 78% along b and 57% along c, a contrast of 22 points by the unrounded values.", "The absorption of a small sphere of it in water has no strong, clear peak between 0.5 and 5 eV, but rises to 95 μm² per μm³ by 5 eV. The sphere's plasmon needs ε₁ near −3.5 and a small ε₂."]}, "run_times": {"this_property": ["r²SCAN single point with independent-particle optics (12 atoms, 252 k-points, 126-point k-mesh for the optics, 203 bands, k·p interpolation between the k-points): 4.5 min on 4 vCPUs (Intel Xeon)."]}}